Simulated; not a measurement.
{"formula": "LaCu7O12", "space_group": "Im-3", "property": "electric field gradients and quadrupole couplings", "method": {"name": "r²SCAN", "program": "dft", "known_error": "In our tests on 74 crystals, none a known magnet or with a U, 83 quadrupole couplings lay typically 10% from the measured ones, but small ones can be far off, and in four salts with nearly degenerate d orbitals Fe's Mössbauer splittings were mostly 1.6 to 3 times too large."}, "notes": ["The gradients are for atoms at rest. Vzz is the tensor's principal value of largest size. A coupling is the size of eQVzz/h, for the isotope's tabulated quadrupole moment Q (Stone, IAEA, INDC(NDS)-0833, 2021). A site's number counts its element's sites in the structure's order.", "The gradients are those of the magnetic state, whose order, uneven filling of the orbitals or slight distortion can give a site a gradient or an asymmetry that the structure's symmetry forbids. Where it makes a site's atoms differ, the largest is given. An NQR line leaves out the hyperfine field of that order, which would split it.", "The remaining notes are on the crystal's structure and ground state.", "r²SCAN can choose the wrong magnetic order, or give one to a crystal that really has none."], "caution": "The crystal's structure or ground state is in some doubt; see the notes after the results.", "structure": {"cell": {"a": 7.291}, "sites": [["La", "2a", 0, 0, 0], ["Cu", "6b", 0, 0.5, 0.5], ["Cu", "8c", 0.25, 0.25, 0.25], ["O", "24g", 0, 0.1723, 0.3132]], "relaxed_in": "r²SCAN", "starting_structure": "a calculated one from the Alexandria database"}, "values": {"sites": {"La": {"Vzz_1e21_V_per_m2": 0.0}, "Cu1": {"Vzz_1e21_V_per_m2": -12.3, "asymmetry": 0.14, "Vzz_axis": "along ⟨100⟩", "isotope": "63Cu", "quadrupole_coupling_size_MHz": 65.4, "highest_NQR_line_MHz": 32.8}, "Cu2": {"Vzz_1e21_V_per_m2": -0.61, "asymmetry": 0.0, "Vzz_axis": "along ⟨111⟩", "isotope": "63Cu", "quadrupole_coupling_size_MHz": 3.25, "highest_NQR_line_MHz": 1.63}, "O": {"Vzz_1e21_V_per_m2": -14.2, "asymmetry": 0.15, "isotope": "17O", "quadrupole_coupling_size_MHz": 8.8, "highest_NQR_line_MHz": 2.63}}}, "ground_state": {"method": "r²SCAN", "program": "dft", "energy_above_hull_meV_per_atom": 4, "magnetic_order": "antiferromagnetic"}, "notes_on_the_results": {"notes": ["By Löwdin's projections, Cu1's d orbitals hold 9.14 electrons, and dxy + dx²−y² − (dxz + dyz)/2 − dz² is −0.68, with z along the axis of Vzz; Cu2's d orbitals hold 9.05 electrons, and dxy + dx²−y² − (dxz + dyz)/2 − dz² is −0.03, with z along the axis of Vzz. These counts move charge from anions to cations, so they compare only between sites with like neighbours, and to about 0.03 electron. A positive imbalance makes Vzz more positive, but uneven p orbitals, which aren't counted, often outweigh it.", "The remaining notes are on the crystal's structure and ground state.", "Without a U, the gap in r²SCAN of a compound with moments on an open d shell can be several times too narrow."]}, "run_times": {"this_property": ["r²SCAN single point with electric field gradients (40 atoms, 5×5×5 k-mesh, spin-polarised): 20 s on 16 vCPUs (AMD EPYC).", "r²SCAN single point (40 atoms, 5×5×5 k-mesh, spin-polarised): 22 s on 16 vCPUs (AMD EPYC).", "Together these used 11 vCPU-minutes."]}}